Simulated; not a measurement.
{"formula": "Ca5Pd2Si", "space_group": "I4/mcm", "property": "magnetic ground state among collinear orders", "method": {"name": "r²SCAN", "program": "dft", "known_error": "On metals with no moment on V to Ni or in an f shell in our tests, it told rightly whether a magnet has a net moment or is an antiferromagnet in 4 of 7, gave moments to 7 of 18 that have no magnetic order, and made weak magnets' moments several times too large. Its competing phases and elements may have used any of our builds. Put on one zero, their energies agreed within 0.13 meV per atom in nine of ten, but about one magnetic run in fifty ended in another state."}, "notes": ["The moments are spins alone, and a site's is that within a sphere whose radius is about 0.4 of its atom's shortest bond.", "The polarisation is averaged over about 0.1 eV."], "caution": "Some of these results are doubtful; see the notes after them.", "values": {"magnetic_order": "ferromagnetic", "kind_of_order_is_decided_in_this_method": false, "net_moment_μB_per_formula_unit": 0.55, "magnetisation_T": 0.03, "site_moments_μB": {"Si": 0.06}, "spin_polarisation_at_fermi_level_percent": 19, "list_of_orders": [{"order": "parallel spins", "energy_meV_per_magnetic_atom": 0}, {"order": "no moments", "energy_meV_per_magnetic_atom": 15.9}]}, "structure": {"cell": {"a": 7.708, "c": 14.193}, "sites": [["Ca", "4c", 0, 0, 0], ["Ca", "16l", 0.1727, 0.6727, 0.1425], ["Pd", "8h", 0.3766, 0.8766, 0], ["Si", "4a", 0, 0, 0.25]], "relaxed_in": "r²SCAN", "starting_structure": "a calculated one from the Alexandria database"}, "ground_state": {"method": "r²SCAN", "program": "dft", "energy_above_hull_meV_per_atom": 31}, "notes_on_the_results": {"notes": ["By their coarse meshes of k-points, the list's energies can be several meV off.", "The magnetic order is undecided, since a rougher run with opposed spins, which are slight within the atomic spheres, ended near or below parallel spins and wasn't followed up. The values are for the lowest of the other states. DFT often gives a metal weak moments that the real one lacks, so this one's may not be real.", "No state is clearly lower than this one, of those found from six collinear starts. The list's distances and energies, per Si, are from rougher runs with fewer k-points, on the structure relaxed from parallel spins. With the full k-points, and relaxed only where that promised a gain, the best other state lies 17.8 meV per Si higher. Most of the moment lies outside the spheres of the atoms that count as magnetic, so these energies aren't couplings between those atoms' spins. One rougher run, whose opposed spins are slight within the atomic spheres, ended 1.0 meV per Si below parallel spins, and isn't counted among the other states. So parallel spins may lead by less or not at all."]}}